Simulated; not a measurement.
{"formula": "La2Co2Al", "space_group": "Cmmm", "property": "relaxed structure and formation energy", "method": {"name": "r²SCAN", "program": "dft", "known_error": "On magnetic metals in our tests, it missed measured formation enthalpies by 0.08 eV per atom and volumes by 2% on average. Its competing phases and elements may have used any of our builds. Put on one zero, their energies agreed within 0.13 meV per atom in nine of ten, but about one magnetic run in fifty ended in another state."}, "notes": ["The hull is built from a list of measured and predicted phases of these elements, in the same method. Most of those were relaxed by a learned potential and then loosely by DFT, which in a few left the potential's cell as it was.", "In our tests the cohesive energies of 22 transition metals missed by 0.4 eV per atom on average, and a compound carries its elements' errors in proportion.", "The states at the Fermi level are averaged over about 0.1 eV.", "The formation energy is relative to double hcp La, ferromagnetic fcc Co (lower in r²SCAN than its usual form) and fcc Al.", "r²SCAN puts the magnetic metals Cr, Fe and Co too low in energy beside many of their compounds, so one that has been made can seem unstable, most of all where that element is among its competing phases. In our tests, the formation energies of CoSb, Co₂P, Zr₂Co, HfCo₂, FeGe, FeSi and Cr₃Si lay about 0.1 to 0.2 eV per atom above measured ones, but those of Pt's alloys with Cr or Fe (CrPt₃, FePt, FePt₃ and Fe₃Pt) lay about as far below.", "r²SCAN can give a metal moments that are too large, or that the real one lacks, and can choose the wrong order."], "structure": {"cell": {"a": 3.917, "b": 13.537, "c": 4.244}, "sites": [["La", "4i", 0, 0.1275, 0], ["Co", "4j", 0, 0.2918, 0.5], ["Al", "2c", 0.5, 0, 0.5]], "relaxed_in": "r²SCAN", "before_relaxation": {"source": "a guess, made by putting other elements into a known structure and scaling its cell", "space_group": "Cmmm", "cell": {"a": 3.839, "b": 13.977, "c": 4.008}, "sites": [["La", "4i", 0, 0.1375, 0], ["Co", "4j", 0, 0.2905, 0.5], ["Al", "2c", 0.5, 0, 0.5]]}}, "values": {"formation_energy_eV_per_atom": -0.132, "energy_above_hull_meV_per_atom": 119, "cohesive_energy_eV_per_atom": 4.31, "band_gap_eV": 0.0, "states_at_fermi_level_per_eV_per_atom": 0.51, "unenhanced_sommerfeld_coefficient_mJ_per_K2_per_mol_of_atoms": 1.2, "density_g_per_cm3": 6.24, "volume_Å3_per_atom": 22.5, "magnetic_order": "antiferromagnetic", "kind_of_order_is_decided_in_this_method": true, "net_moment_μB_per_formula_unit": 0.0, "dimensions_of_bonding": 3, "is_polar": false, "nearest_neighbours_Å": {"Co–Co": 2.26, "Co–Al": 2.82, "La–Co": 3.07}, "neighbours": {"La": "6 Co (2 at 3.07 and 4 at 3.09 Å), 4 Al at 3.36 Å and 5 La (1 at 3.45, 2 at 3.85 and 2 at 3.92 Å)", "Co": "2 Co at 2.26 Å (120° apart), 1 Al at 2.82 Å and 6 La (2 at 3.07 and 4 at 3.09 Å)", "Al": "2 Co at 2.82 Å (180° apart) and 8 La at 3.36 Å"}, "shortest_distances_of_other_pairs_Å": {"Al–Al": 3.92}, "lowest_mixture_of_other_formulas": [{"formula": "CoAl", "space_group": "Pm-3m", "share_of_atoms": 0.4, "formation_energy_eV_per_atom": -0.537, "structure_is_from": "the Materials Project"}, {"formula": "La4Co", "space_group": "I4_1/amd", "share_of_atoms": 0.333, "formation_energy_eV_per_atom": -0.05, "structure_is_from": "Alexandria"}, {"formula": "LaCo", "space_group": "P6_3/mmc", "share_of_atoms": 0.267, "formation_energy_eV_per_atom": -0.07, "structure_is_from": "our own calculations"}], "energy_above_that_mixture_meV_per_atom": 119}, "notes_on_the_results": {"notes": ["DFT reaches this structure both by itself and after a learned potential has taken the relaxation's first steps. No distortion of lower symmetry was looked for, except any that an order of spins or orbitals brings, so the crystal may be unstable against one.", "Another structure of this formula, one from Alexandria in space group C2/c, lies 1 meV per atom below the crystal, which counts as a tie, and its volume is about 8% smaller."]}, "run_times": {"relaxation_and_ground_state": ["The learned potential PET-OMat, first guess at the structure, which DFT may not use (5 atoms): 9 s on 4 vCPUs (AMD EPYC).", "r²SCAN single point, 13 runs: from 9 s (5 atoms, 120 k-points, spin-polarised) to 31 s (5 atoms, 864 k-points, spin-polarised) on 4 vCPUs, summing to 3.4 min.", "r²SCAN single point, 6 runs (spin-polarised): from 6 s (10 atoms, 144 k-points, light settings) to 17 s (10 atoms, 432 k-points) on 16 vCPUs, summing to 65 s.", "r²SCAN relaxation, 2 runs (spin-polarised): 13 s (5 atoms, 400 k-points, 8 steps) and 13 s (10 atoms, 240 k-points, 5 steps) on 16 vCPUs (AMD EPYC).", "r²SCAN relaxation (5 atoms, 189 k-points, spin-polarised, 5 steps): 17 s on 4 vCPUs (Intel Xeon).", "r²SCAN single point (5 atoms, 270 k-points, spin-polarised, light settings): 3.4 min on 4 vCPUs (AMD EPYC).", "r²SCAN single point with band energies (10 atoms, 432 k-points, bands at 172 k-points, spin-polarised): 24 s on 16 vCPUs (AMD EPYC).", "Together these used 59 vCPU-minutes."]}}